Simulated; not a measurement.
{"formula": "Sr2Nb2O7", "space_group": "Cmc2_1", "property": "core-level binding energy in X-ray photoemission", "of": {"line": "O 1s"}, "method": {"name": "HSE06 without the valence electrons' spin–orbit coupling, with a core electron taken out of one atom in a supercell of 88 atoms, and the valence electrons relaxed (ΔSCF)", "program": "dft", "known_error": "In our tests without moments, this calculation in HSE06 missed 25 measured lines of B to Ti by 0.45 eV on average, mostly on the low side."}, "notes": ["The hole leaves the supercell charged. The DFT code adds 0.42 eV for its periodic images, with the electrons' permittivity of 4.1 to 4.6 that it gives in r²SCAN.", "Counted from the valence band's top, an energy tells as much of that top as of the atom's charge, and a spectrum that is counted from the Fermi level would lie higher.", "The sites of O are numbered as the structure lists them, and a value without a site is the mean over its atoms.", "The energies are the calculation's own, with no measured line to set their scale. In the supercell, the DFT code's search for a lower state of the electrons was off. Satellites, vibrations and surfaces are left out.", "The remaining notes are on the crystal's structure and ground state.", "In a wide-gap oxide of Ti, V, Nb, Ta, Mo or W, the gap in r²SCAN is typically 0 to 15% below the measured edge of absorption, by our tests."], "structure": {"cell": {"a": 3.961, "b": 26.88, "c": 5.736}, "sites": [["Sr", "4a", 0, 0.0515, 0], ["Sr", "4a", 0, 0.2078, 0.4339], ["Nb", "4a", 0, 0.3383, 0.4677], ["Nb", "4a", 0, 0.4419, 0.9989], ["O", "4a", 0, 0.0486, 0.5265], ["O", "4a", 0, 0.1508, 0.0029], ["O", "4a", 0, 0.2855, 0.6798], ["O", "4a", 0, 0.3001, 0.2056], ["O", "4a", 0, 0.3895, 0.7947], ["O", "4a", 0, 0.4073, 0.3027], ["O", "4a", 0, 0.4924, 0.752]], "relaxed_in": "r²SCAN", "starting_structure": "a measured one from the Crystallography Open Database"}, "values": {"binding_energy_from_the_valence_band_top_eV": 526.42, "binding_energy_from_the_valence_band_top_by_site_eV": {"O1": 526.71, "O2": 526.37, "O3": 526.16, "O4": 526.53, "O5": 526.59, "O6": 526.38, "O7": 526.18}, "counted_from": "the valence band's top"}, "ground_state": {"method": "r²SCAN", "program": "dft", "energy_above_hull_meV_per_atom": 0, "magnetic_order": "none"}, "notes_on_the_results": {"notes": ["The same calculation in plain r²SCAN gives a mean of 527.79 eV. Part of that difference is the core's own, and alike in all of the element's crystals."]}, "run_times": {"this_property": ["HSE06 single point (22 atoms, 16 k-points): 47 s on 16 vCPUs (AMD EPYC).", "r²SCAN DFPT permittivity and Born charges with their ground state (22 atoms, 40 k-points, 120-point k-mesh for the field's response in a reduced basis): 2.7 min on 16 vCPUs (AMD EPYC).", "pydefect, image-charge correction: 2 s on 4 vCPUs (Intel Xeon).", "HSE06 ΔSCF core-level binding energy from a ground state and a spin-polarised core-hole run, 7 runs (88 atoms, 4 k-points): 25 to 42 min each on 32 vCPUs, summing to 3.5 h.", "r²SCAN single point (22 atoms, 16 k-points): 6 s on 4 vCPUs (AMD EPYC).", "r²SCAN ΔSCF core-level binding energy from a ground state and a spin-polarised core-hole run, 7 runs (88 atoms, 4 k-points): 51 to 65 s each on 16 vCPUs (AMD EPYC), summing to 6.6 min.", "Together these used 115 vCPU-hours."]}}